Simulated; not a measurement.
{"formula": "IrSn4", "space_group": "P3_121", "property": "surface energy and work function", "of": {"face": "(1 0 -1 0)", "terminations": ["2 Sn, with Sn at 0.76 Å beneath it as cut", "Sn, with Ir at 0.35 Å beneath it as cut"]}, "method": {"name": "r²SCAN on a slab", "program": "dft", "known_error": "In our r²SCAN tests, work functions were 0.2 eV too low on average and up to 0.7 (37 faces of 16 crystals), and five elements' mean surface energies within 21% of measurement; compounds' are untested."}, "notes": ["The surface stress is rough: in our test on one face of a metal, it went from 0.8 to 1.9 N/m with the mesh and the thickness.", "The cut breaks 18.6 Sn–Sn (2.98 to 3.37 Å) and 6.8 Ir–Sn (2.73 to 2.76 Å) bonds per nm², for the two new faces together.", "The slab's two sides differ, so its energy and stress are their means, and any pair of numbers is in the order of the terminations.", "The slab is bare and stoichiometric. A learned potential (PET-OMat) chose its cut and starting positions, from which r²SCAN relaxed it, with its middle held. A reconstruction may have been missed, and no other thickness was tried.", "The values leave out spin–orbit coupling.", "The remaining notes are on the crystal's structure and ground state.", "r²SCAN puts grey tin, the reference for Sn, about 0.1 eV per atom too far below white tin, the metal (against the real difference in Mehl et al., arXiv:2010.07168). So a metal's formation energy can be about 0.1 eV too high for each Sn atom, as our fit to measured intermetallics also finds, with a wide scatter. That changes its energy above the hull only where elemental Sn is a competing phase."], "structure": {"cell": {"a": 6.848, "c": 8.618}, "sites": [["Ir", "3a", 0.3117, 0, "1/3"], ["Sn", "3b", 0.0842, 0, "5/6"], ["Sn", "3b", 0.629, 0, "5/6"], ["Sn", "6c", 0.234, 0.4951, 0.9345]], "relaxed_in": "r²SCAN", "starting_structure": "a calculated one from the Materials Cloud three-dimensional crystals database, as copied in the data set Massive Atomic Diversity", "slab": {"atoms": 30, "thickness_A": 11.9, "surface_cell": {"a": 6.85, "b": 8.62, "gamma": 90.0}}}, "values": {"mean_surface_energy_J_per_m2": 0.9, "work_function_eV": [4.16, 4.41], "mean_tensile_surface_stress_averaged_over_directions_N_per_m": 0.6, "outer_atoms_move_out_from_slab_middle_A": [{"Sn": -0.01}, {"Sn": -0.06}]}, "ground_state": {"method": "r²SCAN", "program": "dft", "energy_above_hull_meV_per_atom": 13, "magnetic_order": "none"}, "notes_on_the_results": {"notes": ["Another cut of this face gives 0.84 J/m², as the mean of its two sides.", "Another cut of this face gives 0.86 J/m²."]}, "run_times": {"this_property": ["The learned potential PET-OMat, first guess at the structure, which DFT may not use (15 atoms): 7 s on 4 vCPUs (AMD EPYC).", "The learned potential PET-OMat, screening and relaxations of candidate slabs, 3 runs (at most 112 atoms): from 63 s (1 face) to 4.3 min (12 faces) on 16 vCPUs, summing to 6.5 min.", "r²SCAN relaxation in a fixed cell, 7 runs (cell with vacuum): from 7.5 min (30 atoms, 36 k-points, 8 steps) to 56 min (60 atoms, 24 k-points, 9 steps) on 16 vCPUs, summing to 3.1 h.", "r²SCAN single point, 11 runs: from 18 s (15 atoms, 8×8×8 k-mesh) to 9.1 min (60 atoms, 40 k-points, cell with vacuum) on 16 vCPUs, summing to 41 min.", "Together these used 62 vCPU-hours.", "These runs were for 7 cuts of its faces together."]}}